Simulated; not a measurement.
{"formula": "ScUS3", "space_group": "Cmcm", "property": "band gap", "method": {"name": "HSE06, without phonons or spin–orbit coupling", "program": "dft", "known_error": "We have no test on such magnets, and in our tests on four magnetic dioxides of actinides HSE06 missed the measured gap by 0.3 eV on average."}, "notes": ["Whether the gap is direct is judged in the zone of the magnetic cell, which is twice as large as the crystal's primitive cell and folds its bands.", "HSE06 with spin–orbit coupling isn't set up here for magnets.", "Spin–orbit coupling, which is left out, splits a partly filled f shell, and may change this gap markedly.", "The remaining notes are on the crystal's structure and ground state.", "A partly filled 5f shell has several states in r²SCAN, and a calculation can end in one that is up to 0.1 eV per atom above the lowest, with another gap and another ranking of the magnetic orders.", "The ground state's moments on uranium are the spins alone, without the orbital moments that spin–orbit coupling brings. The real moments on uranium, and their order, may be quite different, or they may vanish.", "r²SCAN puts the filled 5f levels of uranium too high and the empty ones too low, so the real gap may be much wider than r²SCAN's.", "The ground state's two gaps alone don't show whether spin–orbit coupling has inverted the bands.", "r²SCAN can choose the wrong magnetic order, or give one to a crystal that really has none."], "values": {"band_gap_eV": 0.16, "gap_type": "indirect, but nearly direct", "least_direct_gap_eV": 0.17, "band_gap_with_spin_orbit_eV": null}, "structure": {"cell": {"a": 3.76, "b": 12.221, "c": 9.224}, "sites": [["Sc", "4a", 0, 0, 0], ["U", "4c", 0, 0.2526, 0.25], ["S", "4c", 0, 0.9192, 0.25], ["S", "8f", 0, 0.3596, 0.5605]], "relaxed_in": "r²SCAN", "starting_structure": "a calculated one from the Materials Project"}, "ground_state": {"method": "r²SCAN", "program": "dft", "energy_above_hull_meV_per_atom": 0, "band_gap_eV": 0.23, "band_gap_with_spin_orbit_eV": 0.26, "magnetic_order": "antiferromagnetic"}, "run_times": {"this_property": ["HSE06 single point with band energies, 3 runs (20 atoms, 24 k-points, spin-polarised): from 9.9 min (bands at 5 k-points) to 12 min (bands at 8 k-points) on 16 vCPUs (AMD EPYC), summing to 34 min.", "HSE06 single point with band energies (20 atoms, 24 k-points, bands at 8 k-points, spin-polarised): 7.2 min on 32 vCPUs (AMD EPYC).", "PBEsol+U single point, 2 runs (20 atoms, 6 k-points, spin-polarised): 13 to 25 s each on 4 vCPUs (AMD EPYC).", "PBEsol+U search for the lowest filling of the orbitals (20 atoms, 6 k-points, spin-polarised, light settings): 28 s on 4 vCPUs (AMD EPYC).", "Together these used 13 vCPU-hours."]}}